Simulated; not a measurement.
{"formula": "YPuCl6", "space_group": "C2", "property": "effective masses", "method": {"name": "r²SCAN+rVV10 without spin–orbit coupling or phonons, as the bare bands' conductivity masses, averaged over each edge's carriers at 300 K", "program": "The DFT code and BoltzTraP2 26.3.1"}, "notes": ["The layers lie in the ab plane.", "A carrier's mass is the harmonic mean over directions.", "The distance to the next band is the least at one k-point, among the states within 0.1 eV of the edge.", "A density-of-states mass is that of one band with both spins which would hold as many carriers.", "The moments are held in their order, which a real crystal may have lost at 300 K. Another order, even of nearly the same energy, can halve or double a heavy mass.", "Values are capped at 50 mₑ. A heavier mass is only rough, and the interpolation's noise can make it far too light.", "In reality an actinide's 5f bands are much changed by spin–orbit coupling and by correlation, which are left out, so the figures for any edge that is made of them are only a rough guide.", "Coordinates of k are in the reciprocal axes of the conventional cell.", "The remaining notes are on the crystal's structure and ground state.", "A partly filled 5f shell has several states in r²SCAN, and a calculation can end in one that is up to 0.1 eV per atom above the lowest, with another gap and another ranking of the magnetic orders.", "r²SCAN puts the filled 5f levels of plutonium too high and the empty ones too low, so the real gap may be much wider than r²SCAN's, as it was by 1.5 to 2 eV in our tests of three dioxides.", "With spin–orbit coupling a gap in r²SCAN+rVV10 is usually too narrow, so it needn't be nearer the real one than the gap without.", "r²SCAN+rVV10 can choose the wrong magnetic order, or give one to a crystal that really has none."], "caution": "Some of these results are doubtful; see the notes after them.", "structure": {"cell": {"a": 6.978, "b": 12.178, "c": 6.255, "beta": 111.86}, "sites": [["Y", "2a", 0, 0, 0], ["Pu", "2a", 0, 0.3317, 0], ["Cl", "4c", 0.2207, 0.1604, 0.2575], ["Cl", "4c", 0.2377, 0.9927, 0.7564], ["Cl", "4c", 0.2482, 0.3446, 0.7524]], "relaxed_in": "r²SCAN+rVV10", "starting_structure": "a calculated one from the Open Quantum Materials Database"}, "values": {"electron_mass_mₑ": 49, "electron_masses_by_direction_mₑ": {"at 15° from the normal to the bc plane": 23, "at 15° from c": "over 50", "along b": "over 50"}, "electron_mass_within_layers_mₑ": "over 50", "electron_density_of_states_mass_mₑ": 17, "effective_density_of_conduction_states_at_300_K_per_cm3": 1.7e+21, "conduction_bottom_at": "near k = (0.65, 0, −0.2)", "distance_to_the_next_conduction_band_of_its_spin_eV": 0.07, "distance_to_the_conduction_bottom_of_the_other_spin_eV": 1.54, "hole_mass_mₑ": "over 50", "hole_masses_by_direction_mₑ": {"along b": "over 50", "at 8° from [101]": "over 50", "at 15° from [10−1]": "over 50"}, "hole_mass_within_layers_mₑ": "over 50", "hole_density_of_states_mass_mₑ": 26, "effective_density_of_valence_states_at_300_K_per_cm3": 3.2e+21, "valence_top_at": "zone-boundary point k = (0, 1, 0)", "distance_to_the_next_valence_band_of_its_spin_eV": 0.04, "distance_to_the_valence_top_of_the_other_spin_eV": 2.32}, "ground_state": {"method": "r²SCAN+rVV10", "program": "dft", "energy_above_hull_meV_per_atom": 66, "magnetic_order": "ferromagnetic", "kind_of_order_is_decided_in_this_method": false}, "notes_on_the_results": {"notes": ["The conduction band comes within 0.02 eV of its bottom at the zone-boundary point k = (0, 1, 0.5) too.", "Electrons, whose edge lies at a point near k = (0.65, 0, −0.2): 23.3 mₑ at 15° from the normal to the bc plane, 98 at 15° from c and 130 along b, with a harmonic mean of 49.3. Within the layers the mass runs from 32.0 mₑ along a to 130 along b, with a harmonic mean of 51, or 39.0 with the heavier counted as 50. Their band comes within 0.02 eV of that edge at the zone-boundary point k = (0, 1, 0.5), where the gap counts as direct. Their density-of-states mass, that of one band with both spins which would hold as many carriers as all their valleys do, is 16.6 mₑ. At the edge's own wavevector, the next band of its spin lies 0.14 eV higher. Among the states within 0.1 eV of the edge, that vertical distance falls to about 0.07 eV. The other spin's edge lies about 1.54 eV higher.", "The valence band comes within 0.02 eV of its top at the zone-boundary point k = (0, 1, 0.5) too.", "Holes, whose edge lies at the zone-boundary point k = (0, 1, 0): 340 mₑ along b, 610 at 8° from [101] and 760 at 15° from [10−1], with a harmonic mean of 510. Within the layers the mass runs from 340 mₑ along b to 670 along a, with a harmonic mean of 460. Their band comes within 0.02 eV of that edge at the zone-boundary point k = (0, 1, 0.5), where the gap counts as direct. Their density-of-states mass, that of one band with both spins which would hold as many carriers as all their valleys do, is 25.6 mₑ. At the edge's own wavevector, the next band of its spin lies 0.11 eV lower. Among the states within 0.1 eV of the edge, that vertical distance falls to about 0.04 eV. The other spin's edge lies about 2.32 eV lower.", "HSE06 puts the valence top at Γ, so the holes' masses may differ from these.", "The gap of these bands, 1.13 eV, is well under HSE06's, 3.56, so their edges may be other states than the real ones, or have other shapes.", "The remaining notes are on the crystal's structure and ground state.", "The ground state's moments on plutonium are the spins alone, without the orbital moments that spin–orbit coupling brings. The real moments on plutonium, and their order, may be quite different, or they may vanish.", "The magnetic order is undecided, since the lowest states are too close to rank with confidence."], "on_the_method": {"known_error": "We have no test on magnets or on bands as narrow as its electrons' and holes', whose masses depend strongly on the functional, and whose real carriers often hop as small polarons."}}, "run_times": {"this_property": ["r²SCAN+rVV10 single point with band energies, 5 runs (8 atoms, 288 k-points, spin-polarised): from 79 s (bands at 76 k-points) to 2.5 min (bands at 320 k-points) on 16 vCPUs (Intel Xeon), summing to 9.5 min.", "BoltzTraP2, band interpolation and Boltzmann transport (8 atoms, 5 bands, 76 irreducible k-points): 4 s on 4 vCPUs (AMD EPYC).", "Together these used 2.5 vCPU-hours."]}}